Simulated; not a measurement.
{"formula": "Pd8CuGe2", "space_group": "Immm", "property": "optical response and colour of a metal", "method": {"name": "r²SCAN", "program": "dft", "known_error": "In our tests on 21 metals, its reflectance near 633 nm missed the measured one by 4 percentage points in the median, but by 19 to 28 in copper, TiN and AuAl₂, and in an earlier test by 38 in VN."}, "notes": ["The spectrum is that of independent particles, without local fields or spin–orbit coupling. The free electrons' damping isn't calculated, but taken as 0.1 eV. The transitions between bands are smeared by 0.1 eV, and their lifetimes, which would smooth peaks and dips, are left out.", "A reflectance is a flat surface's at normal incidence, and the colour is that of its mirror reflection in daylight. They and ε are means over polarisations. The film is free-standing and has that mean ε, and the sunlight is AM1.5G. The sphere is far smaller than the wavelength, and a value for a range is a mean over photon energy.", "The lowest plasmon is taken as the first energy at which ε₁ rises through zero with an ε₂ under 2, or under 5 if that zero is sharp."], "structure": {"cell": {"a": 4.04, "b": 6.983, "c": 11.554}, "sites": [["Pd", "4g", 0, 0.3065, 0], ["Pd", "4i", 0, 0, 0.1425], ["Pd", "8l", 0, 0.2238, 0.3388], ["Cu", "2b", 0, 0.5, 0.5], ["Ge", "4j", 0.5, 0, 0.31]], "relaxed_in": "r²SCAN", "starting_structure": "a calculated one from the Alexandria database"}, "values": {"unscreened_plasma_energy_of_free_electrons_eV": 4.32, "least_unscreened_plasma_energy_over_polarisations_eV": 4.04, "polarisation_of_plasmon_and_onset": "along a", "lowest_plasmon_eV": null, "interband_onset_eV": null, "reflectance_percent": {"450 nm": 56, "550 nm": 60, "633 nm": 63, "650 nm": 64}, "permittivity_at_633_nm": {"ε1": -8.8, "ε2": 19}, "interband_ε2": {"0.5 eV": 94, "0.75 eV": 54, "1 eV": 39, "1.25 eV": 34, "1.5 eV": 30, "2 eV": 19, "3 eV": 11, "5 eV": 5.5}, "plasmonic_quality_−ε1/ε2_at_633_nm": 0.45, "colour_CIELAB": {"L*": 82, "a*": 1, "b*": 4, "C*": 4}, "sunlight_absorbed_by_an_opaque_piece_percent": 35, "daylight_through_a_10_nm_film_percent": 25, "width_of_hyperbolic_range_eV": 0.0, "absorption_of_a_small_sphere_in_water_um2_per_um3": {"400 to 700 nm": 18, "700 to 1350 nm": 4.4}, "mean_interband_ε2_from_800_to_2500_nm": 46}, "ground_state": {"method": "r²SCAN", "program": "dft", "energy_above_hull_meV_per_atom": 27, "magnetic_order": "none"}, "notes_on_the_results": {"notes": ["The free electrons' plasma energy is 4.32 eV (4.7 along a, 4.2 along b and 4.0 along c). The plasmon is given for light polarised along a, where the crystal conducts best. That polarisation's ε₁ first rises through zero at 6.86 eV, but with an ε₂ of 3.9 that is too damped to count as a plasmon. With such a loss a zero counts only if its width is under a fifth of its energy, and this one's width is 5.59 eV. That polarisation has no plasmon up to 24 eV.", "For light polarised along a, the ε₂ of the transitions between bands is already over 1 at 0.3 eV, the lowest energy that is looked at, so no onset is given.", "At 633 nm, depending on the polarisation, it reflects 66% along a, 59% along b and 66% along c, a contrast of 7 points.", "The absorption of a small sphere of it in water has no strong, clear peak between 0.5 and 5 eV, but rises to 74 μm² per μm³ by 5 eV. The sphere's plasmon needs ε₁ near −3.5 and a small ε₂.", "From 6.86 eV to 8 eV, the highest that is looked at, ε₁ is negative for one polarisation and positive for another, and that is the widest of several such stretches. But to count as hyperbolic it has to be larger in size than ε₂ in both, and no such range is 0.05 eV wide. Within that stretch it comes nearest at 6.96 eV, where ε is 0.11 + 3.9i along a, −0.12 + 4.3i along b and 0.04 + 3.7i along c."]}, "run_times": {"this_property": ["r²SCAN single point with independent-particle optics (11 atoms, 432 k-points, 188 bands, k·p interpolation between the k-points): 3.8 min on 4 vCPUs (AMD EPYC)."]}}